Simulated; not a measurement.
{"formula": "V3ICl7", "space_group": "P3m1", "property": "magnetic ground state among collinear orders", "method": {"name": "r²SCAN+U+rVV10 (U = 1 eV on V)", "program": "dft", "known_error": "On oxides and halides with a U in our tests, it told rightly whether a magnet has a net moment or is an antiferromagnet in 158 of 184, missed measured ordered moments by 0.3 μB on average, and gave an order to 10 of 11 that really have none. Its competing phases and elements may have used any of our builds. Put on one zero, their energies agreed within 0.13 meV per atom in nine of ten, but about one magnetic run in fifty ended in another state."}, "notes": ["The moments are spins alone, and a site's is that within a sphere whose radius is about 0.4 of its atom's shortest bond.", "A label such as Cl2 counts that element's sites, in the structure's order.", "The values with spin–orbit coupling rest on a further run, with no atom moved and the spins started along c. All the others leave it out."], "caution": "Some of these results are doubtful; see the notes after them.", "structure": {"cell": {"a": 7.215, "c": 6.101}, "sites": [["V", "3d", 0.1704, 0.8296, 0], ["I", "1a", 0, 0, 0.2948], ["Cl", "1b", "1/3", "2/3", 0.7595], ["Cl", "3d", 0.4894, 0.5106, 0.2145], ["Cl", "3d", 0.8418, 0.1582, 0.7957]], "relaxed_in": "r²SCAN+U+rVV10 (U = 1 eV on V)", "starting_structure": "a guess, made by putting other elements into another crystal's structure, and relaxing or resizing it with learned potentials"}, "values": {"magnetic_order": "antiferromagnetic", "kind_of_order_is_decided_in_this_method": false, "net_moment_μB_per_formula_unit": 0.0, "site_moments_μB": {"V": [2.11, -2.11, 1.79, -1.79], "Cl2": [0.05, -0.05, 0.01, -0.01], "Cl3": [0.03, -0.03]}, "with_spin_orbit": {"sizes_of_spin_moments_μB": {"V": {"from": 1.79, "to": 2.11}}}, "without_it_on_the_same_k_points": {"sizes_of_spin_moments_μB": {"V": {"from": 1.79, "to": 2.11}}}, "list_of_orders": [{"order": "parallel spins", "energy_meV_per_magnetic_atom": 0}, {"order": "spins opposed in none of the V–V pairs at 3.56 Å, none at 3.68 Å and all at 6.09 Å", "energy_meV_per_magnetic_atom": 0.9}, {"order": "the ground state's order (spins opposed in 2/3 of the V–V pairs at 3.56 Å, none at 3.68 Å and none at 6.09 Å)", "energy_meV_per_magnetic_atom": 9.6}, {"order": "spins opposed in 2/3 of the V–V pairs at 3.56 Å, none at 3.68 Å and all at 6.09 Å", "energy_meV_per_magnetic_atom": 10.2}]}, "ground_state": {"method": "r²SCAN+U+rVV10", "program": "dft", "energy_above_hull_meV_per_atom": 37}, "notes_on_the_results": {"notes": ["By their coarse meshes of k-points, the list's energies can be several meV off.", "The magnetic order is undecided, since the lowest states are too close to rank with confidence. One of them has a net moment of 7.0 μB per formula unit, and the values are for another. Spins are opposed in 2/3 of the V–V pairs at 3.53 Å and in none at 3.69 Å. The spins form (100) layers 3.2 Å apart, two up and two down.", "This is the lowest state found from 15 collinear starts. The list's distances and energies, per V, are from rougher runs with fewer k-points, on the structure relaxed from parallel spins. With the two compared states relaxed and with the full k-points, this state lies 2.9 meV per V below parallel spins. The list leaves out further states, from +12.2 up.", "In its magnetic order, a distortion strains the crystal by up to 0.6% and shifts atoms by up to 0.07 Å, which is averaged out in the structure that is given. Before that averaging, 2/3 of V has 5 Cl at 2.37 to 2.52 Å and 1/3 has 5 Cl (2 at 2.36, 2 at 2.38 and 1 at 2.50 Å).", "The electrons with a U may settle in several states, and this is the lowest that a search found in this cell.", "The ground state's Fermi level lies about 0.2 eV above a gap of about 0.7 eV, with 2 electrons between them for every 22 atoms.", "The crystal comes out as a metal with its U, which suits insulators: a U favours moments, and an order of charges or orbitals that would open a gap can be missed."]}}